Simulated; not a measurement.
{"material": "Hf₅Si₃ on AlGaN₂(000-1)", "family": "contacts to nitride semiconductors", "design": {"semiconductor": "AlGaN2", "face": "(000-1)", "contact": "Hf5Si3"}, "name": "Hf₅Si₃ on AlGaN₂(000-1)", "semiconductor": "AlGaN2", "semiconductor_face": "(000-1)", "contact": "Hf5Si3", "contact_structure": "Mn₅Si₃ type", "contact_space_group": "P6_3/mcm", "spin": "none, so any magnetic order is left out", "terminating_element": null, "segregated_element": null, "method": "Periodic cells of alternating semiconductor and contact, each with two interfaces and its own orientation of the contact, which takes the strain. The learned potential PET-MAD chose each cell's endings and arrangement. Our DFT code then relaxed all but the semiconductor's middle in r²SCAN (PAW, 480 eV). A barrier joins r²SCAN's Fermi level to the bulk's HSE06 band edges through the electrostatic potential in that middle, with spin–orbit coupling in the valence edge. It is the named face's, and the interface energy is the mean of that face's and the opposite one's. The interface energy is against the bulk semiconductor and the strained contact, whose strain energy is the learned potential's, at the chemical potentials given, which are in the middle of any range that is left free, and against the pure element for any added atoms. That with no reservoir has each cell at the potentials that favour it least, of those that the two crystals allow with the difference between the two mixed elements held as given. A relaxation has settled once its forces are under 0.12 eV/Å and the next step promises under 0.03 eV, or once they are under 0.35 eV/Å and two steps have gained under 0.03 eV.", "check_against_measurements": {"summary": "This method failed its comparison with measurements on such contacts. Against published electron barriers of 13 contacts on GaN and AlN, it was 1.16 eV off (root mean square), though studies of n-type and p-type layers differ by more than that among themselves. Within one study, the difference between two contacts was 1.00 eV off, which is worse than the 0.42 eV of predicting none. AlGaN₂, BN, most compounds and interface energies are unchecked. That comparison came before the search was made to favour stoichiometric faces, and a rerun of most of its cases was still worse than predicting none. The calculated gaps of GaN and AlN are 3.15 and 5.61 eV, against a measured 3.43 (Liu et al., MRS Proceedings) and 6.02 (Physical Review B 82, 075208, 2010). So these values are this method's, and aren't known to be a real contact's.", "properties": {}}, "notes": ["across this face the ordered alloy is a stack of pure planes, and each face is tried with only three of its four endings, so which parent compound's layer the contact meets, and a surplus of up to a plane, needn't be a preference", "on this polar face the barrier is rough, as the potential's slope in the semiconductor's middle is followed in a straight line to the face", "every interface is clean and at 0 K; the search lets the outer 3 to 4 Å of each crystal mix, which for a reactive metal can take up most or all of the contact, as that may be only 11 Å thick", "the search is short and can miss the lowest arrangement, and the barriers have no image lowering or band bending", "the k-mesh is shifted to leave out the zone's centre, so states at a band's very edge aren't sampled; a negative barrier means that the Fermi level lies in the band, and its size is rough", "VASP supplied the band edges' small steps from the k-mesh to the true extrema, and the spin–orbit shift", "the two mixed elements' chemical potentials differ as the energies of formation of AlN and GaN do, or as nearly as the contact allows", "in choosing the cells, any more or less N than a stoichiometric face has was priced at whichever end of the semiconductor's range of chemical potentials favours it least", "AlGaN₂ is an ordered crystal, which stands for the alloy with equal parts", "the search could add or remove outer atoms, so the element that meets the contact needn't be the one that usually ends this face"], "caution": "Some of these results are doubtful; see the notes after them.", "electron_barrier_eV": 1.54, "hole_barrier_eV": 2.64, "hse06_band_gap_eV": 4.18, "interface_energy_J_per_m2": -0.9, "interface_energy_with_no_reservoir_J_per_m2": 0.07, "values_are": "means over the cells", "cells_without_a_result": 0, "barrier_standard_error_eV": 0.27, "barrier_standard_error_is": "from the 0.27 eV by which such a contact's cells usually scatter", "chemical_potentials_against_the_elements_eV": {"Al": -2.6, "Ga": -0.65, "N": -0.65, "Hf": -0.63, "Si": -1.05}, "cells": [{"contact_face": "(0001)", "contact_strains_percent": [5.9, 5.9], "area_angstrom2": 60.0, "formula": "Al28Ga28Hf29N65Si16", "electron_barrier_eV": 1.54, "hole_barrier_eV": 2.64, "interface_energy_J_per_m2": -0.9, "rough_electron_barrier_at_the_opposite_face_eV": 1.42, "k_mesh": [4, 4, 1], "largest_force_eV_per_angstrom": 0.095, "relaxation_settled": true, "thickest_mixed_layer_angstrom": 4.1, "contact_atoms": 45, "contact_atoms_over_3.6_angstrom_from_the_semiconductors": 17, "structure_from_the_learned_potential": {"lattice_angstrom": [[6.291, 5.448, 0.0], [-7.864, 2.724, 0.0], [2.88, 0.601, 36.131]], "species": ["Hf", "Hf", "Si", "Si", "Si", "Hf", "Hf", "Hf", "N", "Hf", "Hf", "Hf", "Si", "N", "N", "N", "N", "N", "Hf", "N", "Ga", "Ga", "Ga", "Ga", "N", "N", "N", "N", "N", "N", "N", "Ga", "Ga", "Ga", "Al", "Al", "Al", "Al", "Al", "Al", "Al", "N", "N", "N", "N", "N", "N", "N", "Ga", "Ga", "Ga", "Ga", "Ga", "Ga", "Ga", "N", "N", "N", "N", "N", "N", "N", "Al", "Al", "Al", "Al", "Al", "Al", "Al", "N", "N", "N", "N", "N", "N", "N", "Ga", "Ga", "Ga", "Ga", "Ga", "Ga", "Ga", "N", "N", "N", "N", "N", "N", "N", "Al", "Al", "Al", "Al", "Al", "Al", "Al", "N", "N", "N", "N", "N", "N", "N", "Ga", "Ga", "Ga", "Ga", "Ga", "Ga", "Ga", "N", "N", "N", "N", "N", "N", "N", "Al", "Al", "Al", "Al", "Al", "Al", "Al", "N", "N", "N", "N", "N", "N", "N", "Si", "Si", "Si", "Hf", "Hf", "Hf", "Hf", "N", "Hf", "Si", "Si", "Si", "Hf", "Hf", "Hf", "Hf", "Hf", "N", "Si", "Hf", "Si", "Si", "Hf", "Hf", "Hf", "Hf", "Si", "Si", "Hf", "Si", "Hf", "Hf", "Hf", "Hf"], "cartesian_positions_angstrom": [[3.344, 2.631, -13.463], [-0.831, 6.061, -13.187], [1.252, 0.63, -13.212], [-2.392, 3.783, -13.227], [1.865, 4.951, -13.118], [-1.651, 0.195, -13.43], [-4.784, 2.742, -11.189], [1.6, 2.773, -10.972], [-1.588, 0.829, -11.527], [-1.535, 8.1, -10.664], [3.084, 5.474, -10.597], [-3.09, 5.418, -10.783], [-0.094, 5.572, -10.498], [0.042, 3.863, -9.971], [-3.166, 3.506, -9.987], [-6.202, 3.698, -9.941], [1.363, 6.394, -9.894], [3.158, 3.587, -9.829], [-1.493, 2.789, -10.986], [-1.506, 6.266, -9.667], [-6.269, 3.643, -7.932], [1.549, 6.373, -7.896], [3.144, 3.625, -7.85], [-1.574, 6.348, -7.752], [-1.563, 2.704, -7.331], [3.158, 5.47, -7.309], [-7.86, 2.756, -7.279], [-4.712, 2.734, -7.29], [1.554, 2.724, -7.292], [-3.164, 5.408, -7.259], [0.019, 5.431, -7.233], [-3.141, 3.601, -7.96], [0.0, 3.648, -7.947], [-1.551, 0.902, -8.126], [-4.714, 2.726, -5.373], [-3.152, 5.431, -5.354], [-1.57, 2.714, -5.401], [0.013, 5.437, -5.344], [-0.003, 0.02, -5.369], [1.563, 2.724, -5.374], [3.157, 5.46, -5.386], [-6.285, 3.634, -4.82], [3.14, 3.636, -4.831], [-3.14, 3.62, -4.819], [-1.574, 6.359, -4.829], [-1.574, 0.912, -4.817], [-0.008, 3.621, -4.815], [1.582, 6.358, -4.817], [-6.291, 3.632, -2.846], [3.145, 3.632, -2.846], [-3.145, 3.632, -2.846], [-1.573, 6.356, -2.846], [-1.573, 0.908, -2.846], [0.0, 3.632, -2.846], [1.573, 6.356, -2.846], [-4.718, 2.724, -2.178], [-3.145, 5.448, -2.178], [-1.573, 2.724, -2.178], [0.0, 5.448, -2.178], [0.0, 0.0, -2.178], [1.573, 2.724, -2.178], [3.145, 5.448, -2.178], [-4.718, 2.724, -0.286], [-3.145, 5.448, -0.286], [-1.573, 2.724, -0.286], [0.0, 5.448, -0.286], [0.0, 0.0, -0.286], [1.573, 2.724, -0.286], [3.145, 5.448, -0.286], [-6.291, 3.632, 0.286], [3.145, 3.632, 0.286], [-3.145, 3.632, 0.286], [-1.573, 6.356, 0.286], [-1.573, 0.908, 0.286], [0.0, 3.632, 0.286], [1.573, 6.356, 0.286], [-6.291, 3.632, 2.252], [3.145, 3.632, 2.252], [-3.145, 3.632, 2.252], [-1.573, 6.356, 2.252], [-1.573, 0.908, 2.252], [0.0, 3.632, 2.252], [1.573, 6.356, 2.252], [-4.718, 2.724, 2.919], [-3.145, 5.448, 2.919], [-1.573, 2.724, 2.919], [0.0, 5.448, 2.919], [0.0, 0.0, 2.919], [1.573, 2.724, 2.919], [3.145, 5.448, 2.919], [-4.715, 2.726, 4.804], [-3.145, 5.446, 4.803], [-1.572, 2.724, 4.803], [0.001, 5.446, 4.804], [-0.001, 0.001, 4.804], [1.572, 2.726, 4.803], [3.149, 5.45, 4.803], [-6.292, 3.634, 5.386], [3.145, 3.632, 5.392], [-3.14, 3.631, 5.403], [-1.574, 6.354, 5.386], [-1.573, 0.912, 5.403], [-0.003, 3.629, 5.403], [1.575, 6.356, 5.386], [-1.576, 6.349, 7.329], [1.581, 6.358, 7.329], [-6.297, 3.64, 7.329], [3.145, 3.634, 7.339], [-0.003, 3.625, 7.354], [-3.136, 3.634, 7.354], [-1.579, 0.917, 7.354], [-4.726, 2.731, 8.006], [-1.574, 8.164, 8.006], [0.008, 5.453, 8.007], [-3.146, 5.452, 8.033], [1.575, 2.724, 8.034], [3.143, 5.448, 8.034], [-1.573, 2.726, 8.092], [-1.573, 8.132, 9.86], [-4.754, 2.748, 9.861], [0.039, 5.471, 9.862], [-3.179, 5.475, 9.91], [1.612, 2.744, 9.911], [3.142, 5.408, 9.912], [-1.571, 2.726, 9.98], [-3.209, 3.646, 10.504], [0.042, 3.683, 10.505], [-1.55, 0.848, 10.506], [-1.543, 6.319, 10.496], [1.591, 6.404, 10.497], [-6.34, 3.626, 10.497], [3.146, 3.633, 10.56], [-3.554, 3.92, 12.339], [4.671, 5.861, 12.342], [0.455, 3.839, 12.342], [-1.541, 6.016, 12.58], [-6.599, 3.778, 12.582], [1.854, 6.557, 12.585], [3.148, 3.632, 12.99], [-0.003, 7.264, 13.577], [-1.575, 2.725, 13.693], [0.954, 2.396, 15.037], [-2.562, 5.08, 15.032], [3.169, 6.143, 15.039], [-4.827, 3.05, 15.106], [-1.812, 7.922, 15.099], [0.338, 5.37, 15.103], [-1.578, 2.728, 16.369], [3.138, 3.63, 16.207], [-0.002, 7.266, 16.408], [4.723, 5.595, 17.655], [-1.51, 5.964, 17.623], [-3.81, 4.001, 17.674], [0.646, 4.022, 17.668], [1.88, 6.615, 17.65], [1.197, 1.052, 17.645], [3.126, 3.647, 19.034], [-1.566, 2.698, 19.024], [0.972, 2.267, 20.309], [-2.475, 5.112, 20.224], [5.784, 5.222, 20.26], [3.074, 6.192, 20.353], [0.403, 5.197, 20.276], [-4.613, 3.214, 20.3], [-1.487, 2.688, 21.82], [3.029, 3.624, 21.925]]}, "structure_relaxed_in_r2scan": {"lattice_angstrom": [[6.291, 5.448, 0.0], [-7.864, 2.724, 0.0], [2.915, 0.576, 36.168]], "species": ["Hf", "Hf", "Si", "Si", "Si", "Hf", "Hf", "Hf", "N", "Hf", "Hf", "Hf", "Si", "N", "N", "N", "N", "N", "Hf", "N", "Ga", "Ga", "Ga", "Ga", "N", "N", "N", "N", "N", "N", "N", "Ga", "Ga", "Ga", "Al", "Al", "Al", "Al", "Al", "Al", "Al", "N", "N", "N", "N", "N", "N", "N", "Ga", "Ga", "Ga", "Ga", "Ga", "Ga", "Ga", "N", "N", "N", "N", "N", "N", "N", "Al", "Al", "Al", "Al", "Al", "Al", "Al", "N", "N", "N", "N", "N", "N", "N", "Ga", "Ga", "Ga", "Ga", "Ga", "Ga", "Ga", "N", "N", "N", "N", "N", "N", "N", "Al", "Al", "Al", "Al", "Al", "Al", "Al", "N", "N", "N", "N", "N", "N", "N", "Ga", "Ga", "Ga", "Ga", "Ga", "Ga", "Ga", "N", "N", "N", "N", "N", "N", "N", "Al", "Al", "Al", "Al", "Al", "Al", "Al", "N", "N", "N", "N", "N", "N", "N", "Si", "Si", "Si", "Hf", "Hf", "Hf", "Hf", "N", "Hf", "Si", "Si", "Si", "Hf", "Hf", "Hf", "Hf", "Hf", "N", "Si", "Hf", "Si", "Si", "Hf", "Hf", "Hf", "Hf", "Si", "Si", "Hf", "Si", "Hf", "Hf", "Hf", "Hf"], "cartesian_positions_angstrom": [[3.394, 2.634, -13.53], [-0.83, 5.999, -13.178], [1.227, 0.642, -13.244], [-2.426, 3.66, -13.293], [1.932, 4.981, -13.072], [-1.712, 0.287, -13.381], [-4.771, 2.739, -11.328], [1.679, 2.83, -11.083], [-1.549, 0.848, -11.434], [-1.442, 8.038, -10.758], [3.191, 5.584, -10.304], [-3.077, 5.34, -10.775], [-0.064, 5.541, -10.548], [0.093, 3.857, -9.918], [-3.11, 3.413, -10.01], [-6.257, 3.764, -9.982], [1.356, 6.413, -9.894], [3.224, 3.626, -9.831], [-1.388, 2.846, -11.051], [-1.485, 6.253, -9.699], [-6.282, 3.653, -8.002], [1.507, 6.389, -7.91], [3.141, 3.606, -7.873], [-1.577, 6.353, -7.802], [-1.554, 2.722, -7.304], [3.115, 5.457, -7.304], [-7.838, 2.745, -7.256], [-4.722, 2.75, -7.294], [1.555, 2.719, -7.283], [-3.158, 5.395, -7.267], [0.003, 5.436, -7.217], [-3.131, 3.576, -8.001], [0.009, 3.656, -7.966], [-1.534, 0.902, -8.068], [-4.721, 2.734, -5.39], [-3.152, 5.428, -5.372], [-1.57, 2.718, -5.405], [0.005, 5.44, -5.348], [0.002, 0.015, -5.375], [1.563, 2.721, -5.386], [3.144, 5.458, -5.397], [-6.287, 3.637, -4.8], [3.142, 3.634, -4.818], [-3.143, 3.62, -4.805], [-1.58, 6.357, -4.806], [-1.577, 0.909, -4.808], [-0.003, 3.624, -4.798], [1.575, 6.365, -4.805], [-6.291, 3.632, -2.846], [3.145, 3.632, -2.846], [-3.145, 3.632, -2.846], [-1.573, 6.356, -2.846], [-1.573, 0.908, -2.846], [0.0, 3.632, -2.846], [1.573, 6.356, -2.846], [-4.718, 2.724, -2.178], [-3.145, 5.448, -2.178], [-1.573, 2.724, -2.178], [0.0, 5.448, -2.178], [0.0, 0.0, -2.178], [1.573, 2.724, -2.178], [3.145, 5.448, -2.178], [-4.718, 2.724, -0.286], [-3.145, 5.448, -0.286], [-1.573, 2.724, -0.286], [0.0, 5.448, -0.286], [0.0, 0.0, -0.286], [1.573, 2.724, -0.286], [3.145, 5.448, -0.286], [-6.291, 3.632, 0.286], [3.145, 3.632, 0.286], [-3.145, 3.632, 0.286], [-1.573, 6.356, 0.286], [-1.573, 0.908, 0.286], [0.0, 3.632, 0.286], [1.573, 6.356, 0.286], [-6.291, 3.632, 2.252], [3.145, 3.632, 2.252], [-3.145, 3.632, 2.252], [-1.573, 6.356, 2.252], [-1.573, 0.908, 2.252], [0.0, 3.632, 2.252], [1.573, 6.356, 2.252], [-4.718, 2.724, 2.919], [-3.145, 5.448, 2.919], [-1.573, 2.724, 2.919], [0.0, 5.448, 2.919], [0.0, 0.0, 2.919], [1.573, 2.724, 2.919], [3.145, 5.448, 2.919], [-4.716, 2.725, 4.814], [-3.147, 5.446, 4.815], [-1.573, 2.724, 4.815], [-0.001, 5.445, 4.814], [-0.003, 0.002, 4.814], [1.571, 2.726, 4.814], [3.148, 5.448, 4.814], [-6.292, 3.633, 5.375], [3.145, 3.632, 5.386], [-3.142, 3.63, 5.396], [-1.574, 6.355, 5.376], [-1.573, 0.912, 5.396], [-0.004, 3.63, 5.395], [1.573, 6.355, 5.375], [-1.577, 6.348, 7.333], [1.58, 6.357, 7.332], [-6.298, 3.638, 7.332], [3.144, 3.632, 7.354], [-0.006, 3.622, 7.366], [-3.136, 3.633, 7.368], [-1.58, 0.917, 7.367], [-4.73, 2.726, 7.984], [-1.572, 8.162, 7.987], [0.006, 5.454, 7.987], [-3.142, 5.451, 8.009], [1.572, 2.718, 8.009], [3.139, 5.451, 8.009], [-1.574, 2.724, 8.077], [-1.576, 8.13, 9.866], [-4.757, 2.747, 9.862], [0.036, 5.466, 9.864], [-3.182, 5.478, 9.917], [1.615, 2.74, 9.916], [3.137, 5.404, 9.916], [-1.575, 2.725, 10.005], [-3.214, 3.641, 10.459], [0.04, 3.681, 10.468], [-1.55, 0.849, 10.467], [-1.545, 6.321, 10.476], [1.587, 6.397, 10.476], [-6.337, 3.626, 10.474], [3.143, 3.634, 10.472], [-3.48, 3.96, 12.301], [4.606, 5.907, 12.311], [0.443, 3.757, 12.313], [-1.525, 5.991, 12.578], [-6.609, 3.772, 12.578], [1.865, 6.576, 12.573], [3.151, 3.63, 13.0], [0.005, 7.273, 13.559], [-1.588, 2.733, 13.691], [0.938, 2.416, 15.039], [-2.565, 5.057, 15.016], [3.194, 6.151, 15.03], [-4.798, 3.081, 15.075], [-1.829, 7.933, 15.073], [0.339, 5.356, 15.074], [-1.576, 2.724, 16.393], [3.146, 3.636, 16.195], [-0.002, 7.266, 16.383], [4.727, 5.586, 17.661], [-1.526, 5.948, 17.618], [-3.817, 4.018, 17.687], [0.657, 4.02, 17.651], [1.898, 6.627, 17.644], [1.199, 1.038, 17.657], [3.13, 3.656, 19.041], [-1.565, 2.703, 19.045], [0.991, 2.282, 20.323], [-2.484, 5.138, 20.206], [5.808, 5.25, 20.296], [3.061, 6.186, 20.338], [0.391, 5.21, 20.287], [-4.604, 3.223, 20.335], [-1.523, 2.645, 21.783], [3.127, 3.639, 21.956]]}}], "notes_on_the_results": {"notes": ["in cell 1 the two interfaces together hold much more N than the semiconductor's formula gives, as the search could add and remove atoms; a real contact with less N to draw on could have another barrier", "in its cell the two crystals have mixed, so the interface isn't abrupt: the barrier there is that of the mixed layer found, and not of the contact's own crystal and face, and the interface energy includes the heat of that reaction, as far as this thin cell and short search let it go", "the search could add or remove atoms at the chemical potentials given, as if from a reservoir, and the interface energy includes what that gained; had the two crystals been their only source, with pure elements left over or the alloy's proportions shifted, the same cells would give 0.07 J/m², or less if those elements reacted in turn"]}, "run_times": ["structure search with the learned potential PET-MAD (166 atoms): 1,053 s on 16 vCPUs (AMD EPYC).", "r²SCAN relaxation in our DFT code (166 atoms): 551 s on 16 vCPUs (Intel Xeon).", "r²SCAN single point in our DFT code (166 atoms): 754 s on 16 vCPUs (AMD EPYC)."]}